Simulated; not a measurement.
{"material": "amorphous Sc₁O₁.₀₉N₀.₂₇ on 3C-SiC", "family": "amorphous insulators on silicon, germanium and other cubic channels", "design": {"channel": "3C-SiC", "host": "Sc", "guest": null, "share": 0.2, "nitrogen": 0.2}, "what": "band alignment of amorphous Sc₁O₁.₀₉N₀.₂₇ and 3C-SiC(001), as the mean of 6 stacks", "method": "A stack is periodic, with two abrupt interfaces on 3C-SiC(001), and has no native oxide, interlayer or hydrogen. No fixed charge is added. Both of the channel's faces end in Si. The insulator has just enough extra anions to take the electrons of the faces' cut bonds. The insulator was melted and quenched between the faces by the learned potential PET-MAD, with every mass set to 25 u, under restraints that keep the channel whole, its back bonds free of anions, the anions apart and the film unpolarised. Then r²SCAN relaxed it for up to about eight steps at one k-point, with the channel's inner planes held, and lined up the two sides by the potentials at their atoms. The insulator's edges are medians over 6 cells of the glass alone, which PET-MAD quenched and r²SCAN relaxed. They are from PBE0 with 1/ε∞ of exact exchange, in one snapshot of PET-MAD's zero-point and 300 K vibrations. The channel's edges are HSE06's at r²SCAN's lattice, with the valence edge raised as spin–orbit coupling raises r²SCAN's. The code is our DFT code, but for the channel's lattice and spin–orbit shift and the glass's ε∞, which are VASP's. VASP is version 6.6.1, in our patched build r9 for the channel, and our patched build r10 for the permittivity. Stacks and cells of the glass are tested by their structures, with limits of our own, and those that fail are left out of the means. A stack fails if no chain of bonds leads through its insulator, if it holds a molecule of N₂, or if it partly crystallised. A cell of the glass fails for either of the last two reasons, and also counts as partly crystallised if neighbouring cations' bond-order vectors q₆ overlap by over 0.5 on average. One with a bond between two anions is also run in r²SCAN on 2×2×2 k-points, and fails unless it has a gap of at least 0.5 eV there. Any that fail several tests are counted under only one. The method's own check against measurements was made without these tests. In 1 of the 6 cells of the glass that count, the relaxation stopped with a force of over 0.1 eV/Å left. The largest is 0.11 eV/Å. PET-MAD gives forces in two ways, as the gradient of its energy and by a quicker direct prediction, which needn't agree with it. The glass alone was quenched with the gradient. The stacks, and the glasses in the method's own check against measurements, were quenched with the direct forces. On average, the middles of the stacks' films are 85% as dense as the glass. The optical permittivity is from r²SCAN in VASP.", "check_against_measurements": {"summary": "This method failed its check, against internal photoemission from one group on 12 channels and photoemission from seven groups on silicon. Between channels, a change in the insulator's conduction edge over the channel's valence edge was 0.68 eV off (root mean square), where 0.5 was allowed and predicting no change gives 0.70. A change of insulator was 0.69 eV off for electrons, against 0.64, and 0.87 for holes, against 0.92. Without silica, both were about twice as far off as predicting no change. Against internal photoemission, the conduction edges of insulators other than silica lay 0.5 eV too low on silicon, on average, and 0.5 eV too high on germanium. Barriers for holes were 0.7 eV too high on average, and Al₂O₃'s and HfO₂'s on silicon 0.9 to 2.3 eV too high. Nine of the alloy channels weren't compared, SiGe among them. The channel's gap, which the barrier for electrons subtracts, is unchecked, as are the density, the permittivity and the bonds.", "properties": {}}, "caveats": ["The potential feels no long-range field, and it sets where the ions near the interface end up, and so the interface's dipole. Melting eight pairs again in r²SCAN moved their mean barriers by up to 0.7 eV, and the standard errors leave that out.", "A stack has a gap if r²SCAN gives it over 0.3 eV at its one k-point. The others are averaged in, and the mean is unsound if they are the majority.", "By our own rule, a cell is partly crystallised if its cations' strongest Bragg peak is over half a perfect crystal's. Glassy ones have 0.15 to 0.4 of it, and some lie between.", "The hybrid's gaps of these glasses can miss those of real films by about 2 eV either way. Silica's is 9.9 eV against a measured 8.9 (Afanas'ev and Stesmans, 2000)."], "percent_of_stacks_with_a_gap": 100.0, "channel_gap_ev": 2.221, "values": {"electron_barrier_ev": 1.949, "hole_barrier_ev": 0.131, "insulator_gap_ev": 4.301, "density_g_cm3": 3.675, "optical_permittivity": 4.837}, "standard_errors_of_sampling": {"electron_barrier_ev": 0.268, "hole_barrier_ev": 0.268, "insulator_gap_ev": 0.068, "density_g_cm3": 0.021, "optical_permittivity": 0.045}, "standard_deviation_between_stacks_ev": 0.638, "with_the_glass_edges_from": {"r2scan": {"electron_barrier_ev": 1.445, "hole_barrier_ev": -0.462}, "hse06": {"electron_barrier_ev": 1.927, "hole_barrier_ev": 0.017}, "dielectric_dependent_pbe0_at_rest": {"electron_barrier_ev": 2.114, "hole_barrier_ev": 0.205}}, "tests_of_the_structures": {"stacks": {"calculated": 10, "passed": 6, "partly_crystallised": 4}, "cells_of_the_glass": {"calculated": 6, "passed": 6}}, "definitions": "The barrier for holes is the channel's valence edge less the insulator's, and that for electrons is the insulator's conduction edge less the channel's. By our own rule, the glass's valence edge passes over one filled level for every 20 anions, which in oxides usually puts it 0.2 to 0.7 eV under the highest, and with nitrogen can put it further. Its conduction edge passes over up to as many empty levels that are spread over fewer than ten atoms.", "run_times": ["r²SCAN and HSE06 on the channel's crystal in our DFT code (8 atoms): 9 s on 16 vCPUs (AMD EPYC).", "melt and quench of the insulator on the channel with PET-MAD, 10 runs (238 atoms): 1,151 to 2,953 s each on 16 vCPUs (AMD EPYC).", "r²SCAN relaxation of the stack in our DFT code, 10 runs (238 atoms): 94 to 284 s each on 16 vCPUs (AMD EPYC, Intel Xeon).", "melt, quench and vibrations of the glass with PET-MAD, on its energy's gradient, 6 runs (111 atoms): 4,230 to 4,331 s each on 4 vCPUs (AMD EPYC).", "r²SCAN relaxation of the glass in our DFT code, 6 runs (111 atoms): 90 to 473 s each on 16 vCPUs (AMD EPYC).", "levels of the glass in our DFT code, once with HSE06 and twice with dielectric-dependent PBE0, 6 runs (111 atoms): 248 to 349 s each on 16 vCPUs (AMD EPYC, Intel Xeon)."]}